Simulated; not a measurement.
{"formula": "Ag3CrBr2Cl6", "space_group": "C2/m", "property": "magnetic ground state among collinear orders", "method": {"name": "r²SCAN+U (U = 1 eV on Cr)", "program": "dft", "known_error": "On oxides and halides with a U in our tests, it told rightly whether a magnet has a net moment or is an antiferromagnet in 158 of 184, missed measured ordered moments by 0.3 μB on average, and gave an order to 10 of 11 that really have none. Its competing phases and elements may have used any of our builds. Put on one zero, their energies agreed within 0.13 meV per atom in nine of ten, but about one magnetic run in fifty ended in another state."}, "notes": ["The moments are spins alone, and a site's is that within a sphere whose radius is about 0.4 of its atom's shortest bond.", "A label such as Ag2 counts that element's sites, in the structure's order."], "caution": "Some of these results are doubtful; see the notes after them.", "structure": {"cell": {"a": 13.235, "b": 7.339, "c": 5.892, "beta": 90.58}, "sites": [["Ag", "2a", 0, 0, 0], ["Ag", "4f", 0.25, 0.25, 0.5], ["Cr", "2d", 0, 0.5, 0.5], ["Br", "4i", 0.1767, 0, 0.2226], ["Cl", "4i", 0.3652, 0, 0.7502], ["Cl", "8j", 0.0815, 0.2677, 0.7185]], "relaxed_in": "r²SCAN+U (U = 1 eV on Cr)", "starting_structure": "a calculated one from the Alexandria database"}, "values": {"magnetic_order": "antiferromagnetic", "kind_of_order_is_decided_in_this_method": true, "net_moment_μB_per_formula_unit": 0.0, "site_moments_μB": {"Ag2": [0.26, -0.26], "Cr": [2.71, -2.71], "Br": [0.21, -0.21], "Cl1": [0.04, -0.04], "Cl2": [0.08, -0.08]}, "list_of_orders": [{"order": "the ground state's order (spins opposed in all of the Cr–Cr pairs at 5.89 Å and none at 7.57 Å)", "energy_meV_per_magnetic_atom": -8.0}, {"order": "spins opposed in half of the Cr–Cr pairs at 5.89 Å and none at 7.57 Å", "energy_meV_per_magnetic_atom": -5.5}, {"order": "parallel spins", "energy_meV_per_magnetic_atom": 0}, {"order": "spins opposed in none of the Cr–Cr pairs at 5.89 Å and all at 7.57 Å", "energy_meV_per_magnetic_atom": 12.2}]}, "ground_state": {"method": "r²SCAN+U", "program": "dft", "energy_above_hull_meV_per_atom": 47}, "notes_on_the_results": {"notes": ["By their coarse meshes of k-points, the list's energies can be several meV off.", "Spins are opposed in all of the Cr–Cr pairs at 5.89 Å and in none at 7.34 Å. The spins form alternating (001) layers, 5.9 Å apart.", "This is the lowest state found from 13 collinear starts. The list's distances and energies, per Cr, are from rougher runs with fewer k-points, on the structure relaxed from parallel spins. With the full k-points, and relaxed only where that promised a gain, this state lies 7.9 meV per Cr below parallel spins. Relaxing this order promised next to no gain, so its structure is the one to which the parallel start relaxed. The list leaves out further states, from +41 up.", "The electrons with a U may settle in several states, and this is the lowest that a search found in this cell.", "The crystal comes out as a metal with its U, which suits insulators: a U favours moments, and an order of charges or orbitals that would open a gap can be missed."]}}